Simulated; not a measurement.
{"formula": "NH4AgMoS4", "space_group": "I-4", "property": "band gap", "method": {"name": "HSE06, without phonons or spin–orbit coupling, but for the values that name the coupling", "program": "dft", "known_error": "In our tests on nine compounds of Cu with an early transition metal, HSE06 was usually too wide, by 0.3 eV on average, and in two such oxides of Ag it was within 0.25."}, "notes": ["HSE06's band edges were sought on its k-mesh, at points where the ground state's bands lie at or near their edges, and where its own levels pointed to a narrower gap. So a place that symmetry doesn't fix is usually taken from those bands, and is only rough.", "Coordinates of k are in the reciprocal axes of the conventional cell."], "values": {"band_gap_eV": 2.02, "gap_type": "indirect", "valence_top_at": "zone-boundary point k = (0.5, 0, 0.5)", "conduction_bottom_at": "zone-boundary point k = (1, 0, 0)", "least_direct_gap_eV": 2.34, "least_direct_gap_at": "near k = (0.01, 0.02, 0.67)", "band_gap_with_spin_orbit_eV": 2.01}, "structure": {"cell": {"a": 7.889, "c": 5.778}, "sites": [["Ag", "2a", 0, 0, 0], ["Mo", "2b", 0, 0, 0.5], ["N", "2c", 0, 0.5, 0.25], ["H", "8g", 0.0444, 0.4022, 0.3506], ["S", "8g", 0.121, 0.7976, 0.7069]], "relaxed_in": "r²SCAN+rVV10", "starting_structure": "a calculated one from the Materials Project"}, "ground_state": {"method": "r²SCAN+rVV10", "program": "dft", "energy_above_hull_meV_per_atom": 56, "band_gap_eV": 1.42, "magnetic_order": "none"}, "notes_on_the_results": {"notes": ["The gap with spin–orbit coupling is HSE06's, less the 0.01 eV that the coupling takes from the gap in r²SCAN on this structure."]}, "run_times": {"this_property": ["HSE06 single point with band energies (11 atoms, 5×5×5 k-mesh, bands at 6 k-points): 31 s on 16 vCPUs (AMD EPYC).", "r²SCAN single point, 2 runs (11 atoms): 7 s (45 k-points) and 13 s (256 k-points) on 4 vCPUs (AMD EPYC).", "r²SCAN single point with band energies, 4 runs (11 atoms, 45 k-points): from 7 s (bands at 17 k-points) to 16 s (bands at 77 k-points) on 4 vCPUs (AMD EPYC), summing to 43 s.", "r²SCAN+SOC single point with band energies (11 atoms, 45 k-points, with a search for the band edges over many further k-points): 14 s on 16 vCPUs (AMD EPYC).", "Together these used 16 vCPU-minutes.", "Of these, the runs added for a study of the band edges with spin–orbit coupling (methods run: r²SCAN, r²SCAN+SOC) used 7.9 vCPU-minutes.", "A calculation may also rest on runs that weren't added for it."]}}